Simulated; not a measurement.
{"formula": "AgAlS2", "space_group": "I-42d", "property": "point defect", "of": {"defect": "Sm on Ag's site"}, "method": {"name": "HSE06 supercell at one k-point, with the atoms held where r²SCAN left them after a search in PBEsol, and corrected for its size, with the 4f electrons of Sm held in the core, as many as Sm³⁺ has", "program": "VASP 6.6.1, with our DFT code for the band gap and the permittivities, and pydefect 0.10.1 for the correction", "known_error": "This sort of defect wasn't checked systematically, but donors' levels deeper than 0.1 eV were 0.3 eV from measured ones on average, and anion vacancies' 0.5 eV; any level at which the 4f shell of Sm gains or loses an electron is missing, and so is any charge that needs one."}, "notes": ["Charges from +2 to −4 were calculated, in a supercell of 48 atoms whose images lie 10.4 Å apart. There, at one mean-value k-point, away from Γ, VASP relaxed 26 defect structures with PBEsol, and then, with r²SCAN, the best at each charge that the defect held. A relaxation stops, often at its first step in the second functional, once it is predicted to gain under 4 meV more in the first or 8 meV in the second, and that gain is counted. One that runs out of steps may have up to 50 meV left. The size correction (after Kumagai and Oba) uses a static permittivity of 7.5 to 7.7 by axis.", "Only the nearest neighbours are listed, so longer bonds may be left out.", "The remaining notes are on the crystal's structure and ground state.", "r²SCAN puts Cu's and Ag's filled d levels too high, so such a compound's gap is typically 0.6 to 1.1 eV too narrow, and can close."], "caution": "Some of these results are doubtful; see the notes after them.", "structure": {"cell": {"a": 5.732, "c": 10.34}, "sites": [["Ag", "4a", 0, 0, 0], ["Al", "4b", 0, 0, 0.5], ["S", "8d", 0.2953, 0.25, 0.125]], "relaxed_in": "r²SCAN", "starting_structure": "a measured one from the Crystallography Open Database"}, "values": {"host_band_gap_eV": 3.15, "stable_charges": [2, 1, 0], "transition_levels": [{"charges": "+2/+1", "above_valence_band_eV": 2.19, "below_conduction_band_eV": 0.97}, {"charges": "+1/0", "above_valence_band_eV": 2.77, "below_conduction_band_eV": 0.39}]}, "ground_state": {"method": "r²SCAN", "program": "our DFT code", "energy_above_hull_meV_per_atom": 0, "magnetic_order": "none"}, "notes_on_the_results": {"notes": ["VASP then ran HSE06 on five of the defect's structures and on the perfect cell, with the atoms held. Those are the states that were stable in r²SCAN or might become so, and the hybrid hasn't tested any other charge. The valence-band top is the perfect cell's highest level, moved by r²SCAN's step from its k-point to the true top, and the gap of 3.2 eV is HSE06's by our DFT code.", "As the Fermi level rises through the gap, the defect's charge goes from +2 to +1, then 0. (+2/+1) lies 2.19 eV above the valence-band top and 0.97 eV below the conduction-band bottom. (+1/0) lies 2.77 eV above the valence-band top and 0.39 eV below the conduction-band bottom. No negative state was found to be stable in the gap (though the crossing (0/−1) lies only 0.24 eV inside the conduction band).", "Counting from the valence-band top, the study from r²SCAN's energies, in the same gap, has (+2/+1) at 2.20 eV; (+1/0) at 2.74 eV.", "At a charge of +2, it has 4 S at 2.69 Å, where Ag had 4 S at 2.57 Å. At a charge of +1, with one unpaired electron and 77% of the atoms' spin on one Sm, it has 6 S at 2.69 to 3.24 Å, where Ag had 4 S at 2.57 Å, and lies 0.9 Å off the site. At a charge of 0, it has 5 S at 2.65 to 3.09 Å and 1 Al at 3.05 Å, where Ag had 4 S at 2.57 Å, and lies 1.0 Å off the site.", "At a charge of −3 and −4 at least one starting structure didn't settle, or rearranged the whole cell, and is left out. The 4f electrons of Sm are held in the core, so any band edge, level or trapping that they would bring is left out.", "HSE06 often makes so wide a gap too narrow, by a few tenths of an eV or, in the widest, by over 2 eV, so levels may lie further from one edge or both than is given, and one just inside the true gap may be missed."]}, "run_times": {"this_property": ["Our DFT code, r²SCAN single point (8 atoms, 75 k-points): 3 s on 4 vCPUs (AMD EPYC).", "Our DFT code, HSE06 single point with band energies (8 atoms, 75 k-points, bands at 2 k-points): 19 s on 16 vCPUs (AMD EPYC).", "Our DFT code, r²SCAN single point with band energies (8 atoms, 5×5×5 k-mesh, bands at 4 k-points): 4 s on 4 vCPUs (AMD EPYC).", "Our DFT code, r²SCAN DFPT Γ-point phonons, permittivity and Born charges with their ground state (8 atoms, 5×5×5 k-mesh, 5×5×5 k-mesh for the density and further k-points of its own for the field's response): 40 s on 16 vCPUs (Intel Xeon).", "pydefect, finite-size charge corrections, 32 runs: 1 to 3 s each on 4 vCPUs (AMD EPYC), summing to 66 s.", "Its runs, timed or not, include those on the perfect crystal, and the semilocal search for the defect's structures."]}}